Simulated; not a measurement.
{"material": "amorphous Ta₀.₈Tb₀.₂O₂.₃ on 4H-SiC", "family": "amorphous insulators on GaN and silicon carbide", "design": {"channel": "4H-SiC", "host": "Ta", "guest": "Tb", "share": 0.2, "nitrogen": 0}, "what": "one periodic stack of amorphous Ta₀.₈Tb₀.₂O₂.₃ and 4H-SiC(0001), with two interfaces", "formula": "Ta24Tb6C120H24O81Si120", "method": "Quenched from the melt with the learned potential PET-MAD, and partly relaxed in r²SCAN (our DFT code) with the channel's inner planes held. The barriers use this stack's line-up, HSE06 edges for the channel, and dielectric-dependent PBE0 edges for the vibrating glass. The channel is two mirrored halves, whose backs are capped with hydrogen and face each other across a gap.", "check_against_measurements": {"summary": "Barriers for holes were compared with 18 photoemission values from three groups, mostly of simple oxides on GaN. A change of insulator within one group's values was 0.63 eV off, against 1.03 eV for predicting no change, but among the metal oxides alone it was hardly better than predicting no change. Barriers for electrons failed the same check (1.6 eV off, no better than no change), and oxynitrides, the interface's own dipole and the other properties are unchecked.", "properties": {"barrier for holes": {"bar": "missed, with an error in a change of 0.63 eV, where 0.5 was allowed and predicting no change gives 1.03", "least_change_taken_as_resolved": "0.65 eV"}}, "failed": {"barrier for electrons": "an error in a change of 1.63 eV, against a bar of 0.50 and 1.60 for predicting no change"}}, "known_limit": "Against 12 measured cases on GaN and SiC, ten of this method's conduction edges were within about 0.8 eV, as often high as low. MgO's was about 3 eV too low, and that of an oxide of Al and Ti 1.5 eV too high. So a change in the barrier for electrons between insulators was no better than predicting none. Where our DFT code holds a lanthanide's 4f shell in the core, it uses pslibrary's PAW files with an added f projector. That projector was set by agreement with VASP, so a repeat in VASP isn't wholly independent.", "caveats": ["The learned potential treated Tb as Y. DFT has Tb with its 4f shell in the core, so the edges leave out any 4f levels.", "By our own rule, a cell is partly crystallised if its cations' strongest Bragg peak is over half a perfect crystal's. Glassy ones have 0.15 to 0.4 of it, and some lie between.", "The hybrid's gaps of these glasses can miss those of real films by about 2 eV either way. Silica's is 9.9 eV against a measured 8.9 (Afanas'ev and Stesmans, 2000), and MgO's barriers on GaN are 2.3 eV for holes and 0.1 for electrons, against a measured 1.2 and 2.8 (Supardan and colleagues, 2019)."], "quench_ps": 13.8, "partly_crystallised": false, "strongest_bragg_peak_of_the_cations": 0.295, "barriers_ev": {"electrons": 0.571, "holes": 2.101}, "r2scan_gap_at_one_k_point_ev": 2.672, "largest_force_left_ev_angstrom": 0.045, "structure_from_learned_potential": {"lattice_angstrom": [[9.228, 5.328, 0.0], [-9.228, 5.328, 0.0], [0.0, 0.0, 45.272]], "sites_fractional": [["Si", 0.9944, 0.4983, 0.6049], ["Si", 0.1696, 0.8395, 0.6048], ["Si", 0.992, 0.0019, 0.6057], ["Si", 0.1618, 0.3351, 0.6057], ["Si", 0.3288, 0.6685, 0.607], ["Si", 0.3321, 0.1682, 0.6043], ["Si", 0.4936, 0.4966, 0.6082], ["Si", 0.6649, 0.8371, 0.6061], ["Si", 0.4988, 0.0033, 0.604], ["Si", 0.6645, 0.3344, 0.604], ["Si", 0.8308, 0.6635, 0.6045], ["Si", 0.8313, 0.1675, 0.6055], ["C", 0.1631, 0.6674, 0.5924], ["C", 0.3328, 0.0028, 0.5899], ["C", 0.1631, 0.1677, 0.5924], ["C", 0.3309, 0.5019, 0.593], ["C", 0.4964, 0.833, 0.5923], ["C", 0.4976, 0.3356, 0.5914], ["C", 0.6622, 0.6659, 0.5935], ["C", 0.8288, 0.0012, 0.5908], ["C", 0.6665, 0.1682, 0.5911], ["C", 0.8314, 0.4998, 0.5901], ["C", 0.9981, 0.8354, 0.5922], ["C", 0.9967, 0.3337, 0.591], ["Si", 0.1661, 0.6666, 0.5501], ["Si", 0.3332, 0.0005, 0.5491], ["Si", 0.1658, 0.1668, 0.5501], ["Si", 0.3332, 0.5005, 0.5505], ["Si", 0.4992, 0.8328, 0.5501], ["Si", 0.4996, 0.3342, 0.5498], ["Si", 0.6652, 0.6661, 0.5506], ["Si", 0.8325, 0.0002, 0.5496], ["Si", 0.667, 0.167, 0.5496], ["Si", 0.8332, 0.4999, 0.5491], ["Si", 0.9998, 0.8339, 0.55], ["Si", 0.9992, 0.3332, 0.5496], ["C", 0.1667, 0.5, 0.5359], ["C", 0.3333, 0.8333, 0.5359], ["C", 0.1667, 1.0, 0.5359], ["C", 0.3333, 0.3333, 0.5359], ["C", 0.5, 0.6667, 0.5359], ["C", 0.5, 0.1667, 0.5359], ["C", 0.6667, 0.5, 0.5359], ["C", 0.8333, 0.8333, 0.5359], ["C", 0.6667, 1.0, 0.5359], ["C", 0.8333, 0.3333, 0.5359], ["C", 0.0, 0.6667, 0.5359], ["C", 0.0, 0.1667, 0.5359], ["Si", 0.1667, 0.5, 0.4941], ["Si", 0.3333, 0.8333, 0.4941], ["Si", 0.1667, 1.0, 0.4941], ["Si", 0.3333, 0.3333, 0.4941], ["Si", 0.5, 0.6667, 0.4941], ["Si", 0.5, 0.1667, 0.4941], ["Si", 0.6667, 0.5, 0.4941], ["Si", 0.8333, 0.8333, 0.4941], ["Si", 0.6667, 1.0, 0.4941], ["Si", 0.8333, 0.3333, 0.4941], ["Si", 0.0, 0.6667, 0.4941], ["Si", 0.0, 0.1667, 0.4941], ["C", 0.1667, 0.6667, 0.4802], ["C", 0.3333, 0.0, 0.4802], ["C", 0.1667, 0.1667, 0.4802], ["C", 0.3333, 0.5, 0.4802], ["C", 0.5, 0.8333, 0.4802], ["C", 0.5, 0.3333, 0.4802], ["C", 0.6667, 0.6667, 0.4802], ["C", 0.8333, 0.0, 0.4802], ["C", 0.6667, 0.1667, 0.4802], ["C", 0.8333, 0.5, 0.4802], ["C", 0.0, 0.8333, 0.4802], ["C", 0.0, 0.3333, 0.4802], ["Si", 0.1667, 0.6667, 0.4385], ["Si", 0.3333, 0.0, 0.4385], ["Si", 0.1667, 0.1667, 0.4385], ["Si", 0.3333, 0.5, 0.4385], ["Si", 0.5, 0.8333, 0.4385], ["Si", 0.5, 0.3333, 0.4385], ["Si", 0.6667, 0.6667, 0.4385], ["Si", 0.8333, 0.0, 0.4385], ["Si", 0.6667, 0.1667, 0.4385], ["Si", 0.8333, 0.5, 0.4385], ["Si", 0.0, 0.8333, 0.4385], ["Si", 0.0, 0.3333, 0.4385], ["C", 1.0, 0.5, 0.4247], ["C", 0.1667, 0.8333, 0.4247], ["C", 0.0, 0.0, 0.4247], ["C", 0.1667, 0.3333, 0.4247], ["C", 0.3333, 0.6667, 0.4247], ["C", 0.3333, 0.1667, 0.4247], ["C", 0.5, 0.5, 0.4247], ["C", 0.6667, 0.8333, 0.4247], ["C", 0.5, 1.0, 0.4247], ["C", 0.6667, 0.3333, 0.4247], ["C", 0.8333, 0.6667, 0.4247], ["C", 0.8333, 0.1667, 0.4247], ["Si", 1.0, 0.5, 0.3829], ["Si", 0.1667, 0.8333, 0.3829], ["Si", 0.0, 0.0, 0.3829], ["Si", 0.1667, 0.3333, 0.3829], ["Si", 0.3333, 0.6667, 0.3829], ["Si", 0.3333, 0.1667, 0.3829], ["Si", 0.5, 0.5, 0.3829], ["Si", 0.6667, 0.8333, 0.3829], ["Si", 0.5, 1.0, 0.3829], ["Si", 0.6667, 0.3333, 0.3829], ["Si", 0.8333, 0.6667, 0.3829], ["Si", 0.8333, 0.1667, 0.3829], ["C", 0.1667, 0.6667, 0.3689], ["C", 0.3333, 0.0, 0.3689], ["C", 0.1667, 0.1667, 0.3689], ["C", 0.3333, 0.5, 0.3689], ["C", 0.5, 0.8333, 0.3689], ["C", 0.5, 0.3333, 0.3689], ["C", 0.6667, 0.6667, 0.3689], ["C", 0.8333, 0.0, 0.3689], ["C", 0.6667, 0.1667, 0.3689], ["C", 0.8333, 0.5, 0.3689], ["C", 0.0, 0.8333, 0.3689], ["C", 0.0, 0.3333, 0.3689], ["H", 0.1667, 0.6667, 0.3453], ["H", 0.3333, 0.0, 0.3453], ["H", 0.1667, 0.1667, 0.3453], ["H", 0.3333, 0.5, 0.3453], ["H", 0.5, 0.8333, 0.3453], ["H", 0.5, 0.3333, 0.3453], ["H", 0.6667, 0.6667, 0.3453], ["H", 0.8333, 0.0, 0.3453], ["H", 0.6667, 0.1667, 0.3453], ["H", 0.8333, 0.5, 0.3453], ["H", 0.0, 0.8333, 0.3453], ["H", 0.0, 0.3333, 0.3453], ["Si", 0.0004, 0.5103, 0.9976], ["Si", 0.1684, 0.8383, 0.0007], ["Si", 0.0013, 0.0039, 0.0012], ["Si", 0.167, 0.336, 0.9992], ["Si", 0.3358, 0.6747, 0.9995], ["Si", 0.3353, 0.1732, 0.9994], ["Si", 0.4984, 0.5031, 0.9986], ["Si", 0.669, 0.839, 0.0008], ["Si", 0.5002, 0.0073, 0.0001], ["Si", 0.6664, 0.3374, 0.0008], ["Si", 0.8345, 0.6725, 1.0], ["Si", 0.8302, 0.168, 0.0005], ["C", 0.1684, 0.6711, 0.0138], ["C", 0.3338, 0.0057, 0.0139], ["C", 0.1682, 0.1705, 0.0138], ["C", 0.3329, 0.5049, 0.0129], ["C", 0.502, 0.8402, 0.0137], ["C", 0.5, 0.3384, 0.0139], ["C", 0.6657, 0.6694, 0.0132], ["C", 0.8349, 0.0039, 0.0149], ["C", 0.6662, 0.1704, 0.0143], ["C", 0.8331, 0.5044, 0.0136], ["C", 0.0015, 0.8373, 0.0142], ["C", 0.9994, 0.3387, 0.0117], ["Si", 0.1669, 0.667, 0.0554], ["Si", 0.3334, 0.0011, 0.0556], ["Si", 0.1672, 0.1674, 0.0556], ["Si", 0.3332, 0.5009, 0.0551], ["Si", 0.5002, 0.8345, 0.0555], ["Si", 0.4999, 0.3344, 0.0555], ["Si", 0.6662, 0.6666, 0.0553], ["Si", 0.8336, 0.0006, 0.056], ["Si", 0.6664, 0.167, 0.0558], ["Si", 0.8335, 0.5008, 0.0553], ["Si", 0.0003, 0.8338, 0.0558], ["Si", 0.0001, 0.3348, 0.0547], ["C", 0.1667, 0.5, 0.0694], ["C", 0.3333, 0.8333, 0.0694], ["C", 0.1667, 1.0, 0.0694], ["C", 0.3333, 0.3333, 0.0694], ["C", 0.5, 0.6667, 0.0694], ["C", 0.5, 0.1667, 0.0694], ["C", 0.6667, 0.5, 0.0694], ["C", 0.8333, 0.8333, 0.0694], ["C", 0.6667, 1.0, 0.0694], ["C", 0.8333, 0.3333, 0.0694], ["C", 0.0, 0.6667, 0.0694], ["C", 0.0, 0.1667, 0.0694], ["Si", 0.1667, 0.5, 0.1112], ["Si", 0.3333, 0.8333, 0.1112], ["Si", 0.1667, 1.0, 0.1112], ["Si", 0.3333, 0.3333, 0.1112], ["Si", 0.5, 0.6667, 0.1112], ["Si", 0.5, 0.1667, 0.1112], ["Si", 0.6667, 0.5, 0.1112], ["Si", 0.8333, 0.8333, 0.1112], ["Si", 0.6667, 1.0, 0.1112], ["Si", 0.8333, 0.3333, 0.1112], ["Si", 0.0, 0.6667, 0.1112], ["Si", 0.0, 0.1667, 0.1112], ["C", 0.1667, 0.6667, 0.1252], ["C", 0.3333, 0.0, 0.1252], ["C", 0.1667, 0.1667, 0.1252], ["C", 0.3333, 0.5, 0.1252], ["C", 0.5, 0.8333, 0.1252], ["C", 0.5, 0.3333, 0.1252], ["C", 0.6667, 0.6667, 0.1252], ["C", 0.8333, 0.0, 0.1252], ["C", 0.6667, 0.1667, 0.1252], ["C", 0.8333, 0.5, 0.1252], ["C", 0.0, 0.8333, 0.1252], ["C", 0.0, 0.3333, 0.1252], ["Si", 0.1667, 0.6667, 0.1669], ["Si", 0.3333, 0.0, 0.1669], ["Si", 0.1667, 0.1667, 0.1669], ["Si", 0.3333, 0.5, 0.1669], ["Si", 0.5, 0.8333, 0.1669], ["Si", 0.5, 0.3333, 0.1669], ["Si", 0.6667, 0.6667, 0.1669], ["Si", 0.8333, 0.0, 0.1669], ["Si", 0.6667, 0.1667, 0.1669], ["Si", 0.8333, 0.5, 0.1669], ["Si", 0.0, 0.8333, 0.1669], ["Si", 0.0, 0.3333, 0.1669], ["C", 1.0, 0.5, 0.1806], ["C", 0.1667, 0.8333, 0.1806], ["C", 0.0, 0.0, 0.1806], ["C", 0.1667, 0.3333, 0.1806], ["C", 0.3333, 0.6667, 0.1806], ["C", 0.3333, 0.1667, 0.1806], ["C", 0.5, 0.5, 0.1806], ["C", 0.6667, 0.8333, 0.1806], ["C", 0.5, 1.0, 0.1806], ["C", 0.6667, 0.3333, 0.1806], ["C", 0.8333, 0.6667, 0.1806], ["C", 0.8333, 0.1667, 0.1806], ["Si", 1.0, 0.5, 0.2225], ["Si", 0.1667, 0.8333, 0.2225], ["Si", 0.0, 0.0, 0.2225], ["Si", 0.1667, 0.3333, 0.2225], ["Si", 0.3333, 0.6667, 0.2225], ["Si", 0.3333, 0.1667, 0.2225], ["Si", 0.5, 0.5, 0.2225], ["Si", 0.6667, 0.8333, 0.2225], ["Si", 0.5, 1.0, 0.2225], ["Si", 0.6667, 0.3333, 0.2225], ["Si", 0.8333, 0.6667, 0.2225], ["Si", 0.8333, 0.1667, 0.2225], ["C", 0.1667, 0.6667, 0.2364], ["C", 0.3333, 0.0, 0.2364], ["C", 0.1667, 0.1667, 0.2364], ["C", 0.3333, 0.5, 0.2364], ["C", 0.5, 0.8333, 0.2364], ["C", 0.5, 0.3333, 0.2364], ["C", 0.6667, 0.6667, 0.2364], ["C", 0.8333, 0.0, 0.2364], ["C", 0.6667, 0.1667, 0.2364], ["C", 0.8333, 0.5, 0.2364], ["C", 0.0, 0.8333, 0.2364], ["C", 0.0, 0.3333, 0.2364], ["H", 0.1667, 0.6667, 0.26], ["H", 0.3333, 0.0, 0.26], ["H", 0.1667, 0.1667, 0.26], ["H", 0.3333, 0.5, 0.26], ["H", 0.5, 0.8333, 0.26], ["H", 0.5, 0.3333, 0.26], ["H", 0.6667, 0.6667, 0.26], ["H", 0.8333, 0.0, 0.26], ["H", 0.6667, 0.1667, 0.26], ["H", 0.8333, 0.5, 0.26], ["H", 0.0, 0.8333, 0.26], ["H", 0.0, 0.3333, 0.26], ["O", 0.3481, 0.1881, 0.9631], ["O", 0.0848, 0.6859, 0.7462], ["O", 0.6753, 0.3465, 0.6396], ["O", 0.7318, 0.4745, 0.7425], ["Tb", 0.5439, 0.683, 0.928], ["O", 0.4755, 0.4773, 0.6444], ["O", 0.7846, 0.3502, 0.7899], ["O", 0.4997, 0.1707, 0.8017], ["Ta", 0.5245, 0.1994, 0.9348], ["Ta", 0.369, 0.0395, 0.6663], ["Tb", 0.8894, 0.6888, 0.7364], ["O", 0.3765, 0.1533, 0.8502], ["O", 0.9451, 0.5063, 0.859], ["Ta", 0.088, 0.4992, 0.8351], ["Ta", 0.0947, 0.1009, 0.7993], ["O", 0.3328, 0.9871, 0.7412], ["O", 0.6447, 0.9812, 0.6979], ["O", 0.4759, 0.6485, 0.6867], ["O", 0.752, 0.8879, 0.9106], ["O", 0.4157, 0.4269, 0.8393], ["O", 0.8501, 0.3495, 0.6885], ["O", 0.6799, 0.8485, 0.9646], ["O", 0.1239, 0.401, 0.8708], ["O", 0.6112, 0.9166, 0.7595], ["Ta", 0.7906, 0.9819, 0.6742], ["O", 0.4813, 0.8476, 0.9124], ["O", 0.1868, 0.195, 0.9011], ["O", 0.0193, 0.8531, 0.9129], ["O", 0.9765, 0.48, 0.6414], ["O", 0.1725, 0.8376, 0.9643], ["O", 0.6533, 0.3198, 0.9649], ["O", 0.9402, 0.645, 0.6917], ["Ta", 0.4752, 0.6227, 0.8382], ["O", 0.8414, 0.1679, 0.6421], ["O", 0.3424, 0.8439, 0.7901], ["O", 0.1113, 0.0687, 0.7529], ["O", 0.4959, 0.0161, 0.6397], ["O", 0.4873, 0.5011, 0.9625], ["O", 0.1758, 0.3234, 0.9634], ["Ta", 0.2264, 0.6772, 0.7666], ["O", 0.8771, 0.0289, 0.7952], ["O", 0.6519, 0.8211, 0.8283], ["Ta", 0.5032, 0.9757, 0.7267], ["Ta", 0.7648, 0.416, 0.8796], ["O", 0.6481, 0.4791, 0.8632], ["O", 0.3388, 0.4941, 0.9154], ["O", 0.558, 0.4256, 0.7942], ["O", 0.9579, 0.1608, 0.6904], ["O", 0.5342, 0.9902, 0.8367], ["O", 0.3177, 0.6726, 0.6434], ["O", 0.8511, 0.6905, 0.9641], ["O", 0.617, 0.152, 0.7472], ["O", 0.6708, 0.2442, 0.9056], ["O", 0.3679, 0.7521, 0.7311], ["Ta", 0.8538, 0.0188, 0.941], ["O", 0.2355, 0.8662, 0.8511], ["O", 0.0816, 0.106, 0.8444], ["O", 0.5094, 0.6372, 0.7918], ["Ta", 0.4018, 0.4548, 0.769], ["O", 0.9678, 0.9955, 0.6415], ["Ta", 0.6955, 0.8458, 0.7853], ["Tb", 0.6334, 0.9286, 0.873], ["O", 0.8104, 0.1416, 0.9646], ["O", 0.8368, 0.1257, 0.8603], ["O", 0.4892, 0.1358, 0.6977], ["O", 0.7917, 0.7677, 0.7677], ["O", 0.9468, 0.1688, 0.9137], ["O", 0.6809, 0.2817, 0.8457], ["Ta", 0.9879, 0.6933, 0.9352], ["O", 0.8393, 0.6483, 0.6404], ["O", 0.2391, 0.2877, 0.7919], ["O", 0.4787, 0.519, 0.732], ["O", 0.6739, 0.8585, 0.6421], ["O", 0.1539, 0.4961, 0.6922], ["Ta", 0.8077, 0.4788, 0.6691], ["O", 0.3533, 0.7032, 0.9632], ["O", 0.2548, 0.5109, 0.7646], ["O", 0.195, 0.0026, 0.6918], ["Ta", 0.6315, 0.3187, 0.7667], ["O", 0.1676, 0.7142, 0.9152], ["Tb", 0.0044, 0.844, 0.6672], ["O", 0.4755, 0.325, 0.9167], ["Ta", 0.4691, 0.4625, 0.6881], ["O", 0.3627, 0.0212, 0.916], ["O", 0.3023, 0.621, 0.8367], ["O", 0.0974, 0.6005, 0.8008], ["Ta", 0.3041, 0.3294, 0.9325], ["O", 0.8404, 0.5481, 0.9116], ["Ta", 0.0038, 0.3294, 0.6702], ["Tb", 0.1938, 0.9957, 0.8823], ["O", 0.9929, 0.0053, 0.9646], ["O", 0.6444, 0.4683, 0.6893], ["Ta", 0.0316, 0.2063, 0.8743], ["O", 0.0029, 0.3198, 0.8188], ["O", 0.3167, 0.2845, 0.6988], ["O", 0.3414, 0.1654, 0.6403], ["O", 0.4146, 0.2736, 0.7521], ["Ta", 0.3335, 0.8387, 0.9356], ["Ta", 0.3602, 0.9744, 0.8212], ["Ta", 0.2702, 0.116, 0.729], ["O", 0.1432, 0.3389, 0.6415], ["Ta", 0.5235, 0.3206, 0.8328], ["O", 0.0004, 0.5416, 0.9627], ["Ta", 0.321, 0.6772, 0.6859], ["Tb", 0.7616, 0.1713, 0.8156], ["O", 0.4879, 0.0169, 0.9634], ["O", 0.5378, 0.686, 0.8762], ["O", 0.1882, 0.8622, 0.6408], ["O", 0.1842, 0.9955, 0.8037], ["O", 0.3542, 0.8688, 0.6875], ["O", 0.8375, 0.861, 0.6946]]}, "structure_after_r2scan": {"lattice_angstrom": [[9.228, 5.328, 0.0], [-9.228, 5.328, 0.0], [0.0, 0.0, 45.272]], "sites_fractional": [["Si", 0.9953, 0.4957, 0.6046], ["Si", 0.1701, 0.8358, 0.605], ["Si", 0.9924, 0.9995, 0.6056], ["Si", 0.1628, 0.3327, 0.6054], ["Si", 0.3304, 0.6657, 0.6063], ["Si", 0.332, 0.1641, 0.6047], ["Si", 0.494, 0.4928, 0.6083], ["Si", 0.6651, 0.8347, 0.6058], ["Si", 0.4998, 0.0008, 0.604], ["Si", 0.6649, 0.3319, 0.6039], ["Si", 0.8314, 0.6608, 0.6046], ["Si", 0.8322, 0.1655, 0.605], ["C", 0.164, 0.6648, 0.5923], ["C", 0.3332, 0.9997, 0.5901], ["C", 0.1639, 0.1654, 0.5925], ["C", 0.3321, 0.4994, 0.5929], ["C", 0.4971, 0.8311, 0.592], ["C", 0.4975, 0.3321, 0.5916], ["C", 0.6628, 0.6636, 0.5937], ["C", 0.8294, 0.9991, 0.5906], ["C", 0.6669, 0.1661, 0.5911], ["C", 0.8318, 0.4976, 0.59], ["C", 0.9988, 0.8331, 0.5924], ["C", 0.9977, 0.3317, 0.5908], ["Si", 0.1662, 0.6662, 0.55], ["Si", 0.3333, 1.0, 0.5492], ["Si", 0.166, 0.1663, 0.5501], ["Si", 0.3335, 0.5, 0.5504], ["Si", 0.4993, 0.8326, 0.55], ["Si", 0.4994, 0.3334, 0.5499], ["Si", 0.6653, 0.6656, 0.5506], ["Si", 0.8326, 0.9999, 0.5495], ["Si", 0.667, 0.1666, 0.5495], ["Si", 0.8333, 0.4995, 0.5491], ["Si", 0.9999, 0.8335, 0.5501], ["Si", 0.9993, 0.3329, 0.5495], ["C", 0.1667, 0.5, 0.5359], ["C", 0.3333, 0.8333, 0.5359], ["C", 0.1667, 1.0, 0.5359], ["C", 0.3333, 0.3333, 0.5359], ["C", 0.5, 0.6667, 0.5359], ["C", 0.5, 0.1667, 0.5359], ["C", 0.6667, 0.5, 0.5359], ["C", 0.8333, 0.8333, 0.5359], ["C", 0.6667, 1.0, 0.5359], ["C", 0.8333, 0.3333, 0.5359], ["C", 0.0, 0.6667, 0.5359], ["C", 0.0, 0.1667, 0.5359], ["Si", 0.1667, 0.5, 0.4941], ["Si", 0.3333, 0.8333, 0.4941], ["Si", 0.1667, 1.0, 0.4941], ["Si", 0.3333, 0.3333, 0.4941], ["Si", 0.5, 0.6667, 0.4941], ["Si", 0.5, 0.1667, 0.4941], ["Si", 0.6667, 0.5, 0.4941], ["Si", 0.8333, 0.8333, 0.4941], ["Si", 0.6667, 1.0, 0.4941], ["Si", 0.8333, 0.3333, 0.4941], ["Si", 0.0, 0.6667, 0.4941], ["Si", 0.0, 0.1667, 0.4941], ["C", 0.1667, 0.6667, 0.4802], ["C", 0.3333, 0.0, 0.4802], ["C", 0.1667, 0.1667, 0.4802], ["C", 0.3333, 0.5, 0.4802], ["C", 0.5, 0.8333, 0.4802], ["C", 0.5, 0.3333, 0.4802], ["C", 0.6667, 0.6667, 0.4802], ["C", 0.8333, 0.0, 0.4802], ["C", 0.6667, 0.1667, 0.4802], ["C", 0.8333, 0.5, 0.4802], ["C", 0.0, 0.8333, 0.4802], ["C", 0.0, 0.3333, 0.4802], ["Si", 0.1667, 0.6667, 0.4385], ["Si", 0.3333, 0.0, 0.4385], ["Si", 0.1667, 0.1667, 0.4385], ["Si", 0.3333, 0.5, 0.4385], ["Si", 0.5, 0.8333, 0.4385], ["Si", 0.5, 0.3333, 0.4385], ["Si", 0.6667, 0.6667, 0.4385], ["Si", 0.8333, 0.0, 0.4385], ["Si", 0.6667, 0.1667, 0.4385], ["Si", 0.8333, 0.5, 0.4385], ["Si", 0.0, 0.8333, 0.4385], ["Si", 0.0, 0.3333, 0.4385], ["C", 1.0, 0.5, 0.4247], ["C", 0.1667, 0.8333, 0.4247], ["C", 0.0, 0.0, 0.4247], ["C", 0.1667, 0.3333, 0.4247], ["C", 0.3333, 0.6667, 0.4247], ["C", 0.3333, 0.1667, 0.4247], ["C", 0.5, 0.5, 0.4247], ["C", 0.6667, 0.8333, 0.4247], ["C", 0.5, 1.0, 0.4247], ["C", 0.6667, 0.3333, 0.4247], ["C", 0.8333, 0.6667, 0.4247], ["C", 0.8333, 0.1667, 0.4247], ["Si", 1.0, 0.5, 0.3829], ["Si", 0.1667, 0.8333, 0.3829], ["Si", 0.0, 0.0, 0.3829], ["Si", 0.1667, 0.3333, 0.3829], ["Si", 0.3333, 0.6667, 0.3829], ["Si", 0.3333, 0.1667, 0.3829], ["Si", 0.5, 0.5, 0.3829], ["Si", 0.6667, 0.8333, 0.3829], ["Si", 0.5, 1.0, 0.3829], ["Si", 0.6667, 0.3333, 0.3829], ["Si", 0.8333, 0.6667, 0.3829], ["Si", 0.8333, 0.1667, 0.3829], ["C", 0.1667, 0.6667, 0.3689], ["C", 0.3333, 0.0, 0.3689], ["C", 0.1667, 0.1667, 0.3689], ["C", 0.3333, 0.5, 0.3689], ["C", 0.5, 0.8333, 0.3689], ["C", 0.5, 0.3333, 0.3689], ["C", 0.6667, 0.6667, 0.3689], ["C", 0.8333, 0.0, 0.3689], ["C", 0.6667, 0.1667, 0.3689], ["C", 0.8333, 0.5, 0.3689], ["C", 0.0, 0.8333, 0.3689], ["C", 0.0, 0.3333, 0.3689], ["H", 0.1667, 0.6667, 0.3453], ["H", 0.3333, 0.0, 0.3453], ["H", 0.1667, 0.1667, 0.3453], ["H", 0.3333, 0.5, 0.3453], ["H", 0.5, 0.8333, 0.3453], ["H", 0.5, 0.3333, 0.3453], ["H", 0.6667, 0.6667, 0.3453], ["H", 0.8333, 0.0, 0.3453], ["H", 0.6667, 0.1667, 0.3453], ["H", 0.8333, 0.5, 0.3453], ["H", 0.0, 0.8333, 0.3453], ["H", 0.0, 0.3333, 0.3453], ["Si", 0.002, 0.5056, 0.9981], ["Si", 0.1693, 0.8341, 0.0004], ["Si", 0.0026, 0.0004, 0.0014], ["Si", 0.1683, 0.3319, 0.9992], ["Si", 0.3369, 0.6704, 1.0], ["Si", 0.3366, 0.1687, 0.9998], ["Si", 0.499, 0.4981, 0.9991], ["Si", 0.6696, 0.8357, 0.0011], ["Si", 0.5011, 0.0028, 0.0005], ["Si", 0.6675, 0.3335, 0.001], ["Si", 0.8354, 0.6682, 0.9996], ["Si", 0.8317, 0.1651, 0.0004], ["C", 0.1696, 0.6679, 0.0138], ["C", 0.3344, 0.0016, 0.0138], ["C", 0.1692, 0.1669, 0.0139], ["C", 0.3336, 0.5011, 0.013], ["C", 0.5027, 0.8365, 0.0139], ["C", 0.5012, 0.3346, 0.0141], ["C", 0.6669, 0.6661, 0.013], ["C", 0.8361, 0.0013, 0.0149], ["C", 0.6675, 0.167, 0.0143], ["C", 0.8341, 0.501, 0.0135], ["C", 0.0022, 0.8337, 0.0139], ["C", 0.0009, 0.3351, 0.0117], ["Si", 0.1671, 0.6665, 0.0554], ["Si", 0.3333, 0.0003, 0.0556], ["Si", 0.1673, 0.1666, 0.0556], ["Si", 0.3331, 0.5002, 0.0551], ["Si", 0.5003, 0.834, 0.0557], ["Si", 0.5001, 0.3337, 0.0556], ["Si", 0.6665, 0.6659, 0.0552], ["Si", 0.8338, 0.0002, 0.056], ["Si", 0.6666, 0.1664, 0.0558], ["Si", 0.8335, 0.5002, 0.0553], ["Si", 0.0004, 0.8332, 0.0556], ["Si", 0.0003, 0.334, 0.0547], ["C", 0.1667, 0.5, 0.0694], ["C", 0.3333, 0.8333, 0.0694], ["C", 0.1667, 1.0, 0.0694], ["C", 0.3333, 0.3333, 0.0694], ["C", 0.5, 0.6667, 0.0694], ["C", 0.5, 0.1667, 0.0694], ["C", 0.6667, 0.5, 0.0694], ["C", 0.8333, 0.8333, 0.0694], ["C", 0.6667, 1.0, 0.0694], ["C", 0.8333, 0.3333, 0.0694], ["C", 0.0, 0.6667, 0.0694], ["C", 0.0, 0.1667, 0.0694], ["Si", 0.1667, 0.5, 0.1112], ["Si", 0.3333, 0.8333, 0.1112], ["Si", 0.1667, 1.0, 0.1112], ["Si", 0.3333, 0.3333, 0.1112], ["Si", 0.5, 0.6667, 0.1112], ["Si", 0.5, 0.1667, 0.1112], ["Si", 0.6667, 0.5, 0.1112], ["Si", 0.8333, 0.8333, 0.1112], ["Si", 0.6667, 1.0, 0.1112], ["Si", 0.8333, 0.3333, 0.1112], ["Si", 0.0, 0.6667, 0.1112], ["Si", 0.0, 0.1667, 0.1112], ["C", 0.1667, 0.6667, 0.1252], ["C", 0.3333, 0.0, 0.1252], ["C", 0.1667, 0.1667, 0.1252], ["C", 0.3333, 0.5, 0.1252], ["C", 0.5, 0.8333, 0.1252], ["C", 0.5, 0.3333, 0.1252], ["C", 0.6667, 0.6667, 0.1252], ["C", 0.8333, 0.0, 0.1252], ["C", 0.6667, 0.1667, 0.1252], ["C", 0.8333, 0.5, 0.1252], ["C", 0.0, 0.8333, 0.1252], ["C", 0.0, 0.3333, 0.1252], ["Si", 0.1667, 0.6667, 0.1669], ["Si", 0.3333, 0.0, 0.1669], ["Si", 0.1667, 0.1667, 0.1669], ["Si", 0.3333, 0.5, 0.1669], ["Si", 0.5, 0.8333, 0.1669], ["Si", 0.5, 0.3333, 0.1669], ["Si", 0.6667, 0.6667, 0.1669], ["Si", 0.8333, 0.0, 0.1669], ["Si", 0.6667, 0.1667, 0.1669], ["Si", 0.8333, 0.5, 0.1669], ["Si", 0.0, 0.8333, 0.1669], ["Si", 0.0, 0.3333, 0.1669], ["C", 1.0, 0.5, 0.1806], ["C", 0.1667, 0.8333, 0.1806], ["C", 0.0, 0.0, 0.1806], ["C", 0.1667, 0.3333, 0.1806], ["C", 0.3333, 0.6667, 0.1806], ["C", 0.3333, 0.1667, 0.1806], ["C", 0.5, 0.5, 0.1806], ["C", 0.6667, 0.8333, 0.1806], ["C", 0.5, 1.0, 0.1806], ["C", 0.6667, 0.3333, 0.1806], ["C", 0.8333, 0.6667, 0.1806], ["C", 0.8333, 0.1667, 0.1806], ["Si", 1.0, 0.5, 0.2225], ["Si", 0.1667, 0.8333, 0.2225], ["Si", 0.0, 0.0, 0.2225], ["Si", 0.1667, 0.3333, 0.2225], ["Si", 0.3333, 0.6667, 0.2225], ["Si", 0.3333, 0.1667, 0.2225], ["Si", 0.5, 0.5, 0.2225], ["Si", 0.6667, 0.8333, 0.2225], ["Si", 0.5, 1.0, 0.2225], ["Si", 0.6667, 0.3333, 0.2225], ["Si", 0.8333, 0.6667, 0.2225], ["Si", 0.8333, 0.1667, 0.2225], ["C", 0.1667, 0.6667, 0.2364], ["C", 0.3333, 0.0, 0.2364], ["C", 0.1667, 0.1667, 0.2364], ["C", 0.3333, 0.5, 0.2364], ["C", 0.5, 0.8333, 0.2364], ["C", 0.5, 0.3333, 0.2364], ["C", 0.6667, 0.6667, 0.2364], ["C", 0.8333, 0.0, 0.2364], ["C", 0.6667, 0.1667, 0.2364], ["C", 0.8333, 0.5, 0.2364], ["C", 0.0, 0.8333, 0.2364], ["C", 0.0, 0.3333, 0.2364], ["H", 0.1667, 0.6667, 0.26], ["H", 0.3333, 0.0, 0.26], ["H", 0.1667, 0.1667, 0.26], ["H", 0.3333, 0.5, 0.26], ["H", 0.5, 0.8333, 0.26], ["H", 0.5, 0.3333, 0.26], ["H", 0.6667, 0.6667, 0.26], ["H", 0.8333, 0.0, 0.26], ["H", 0.6667, 0.1667, 0.26], ["H", 0.8333, 0.5, 0.26], ["H", 0.0, 0.8333, 0.26], ["H", 0.0, 0.3333, 0.26], ["O", 0.35, 0.1793, 0.9633], ["O", 0.1008, 0.6398, 0.7453], ["O", 0.6764, 0.3422, 0.6396], ["O", 0.7474, 0.4457, 0.7411], ["Tb", 0.5491, 0.6716, 0.9291], ["O", 0.4755, 0.4679, 0.6445], ["O", 0.8027, 0.3299, 0.7902], ["O", 0.5141, 0.1475, 0.8012], ["Ta", 0.5291, 0.1905, 0.9353], ["Ta", 0.3702, 0.0289, 0.6664], ["Tb", 0.9134, 0.659, 0.7388], ["O", 0.3933, 0.1253, 0.8499], ["O", 0.9631, 0.4765, 0.8595], ["Ta", 0.1081, 0.4735, 0.8357], ["Ta", 0.1152, 0.0784, 0.7988], ["O", 0.353, 0.9733, 0.7404], ["O", 0.6494, 0.9744, 0.6987], ["O", 0.4776, 0.6343, 0.6873], ["O", 0.7582, 0.8783, 0.9117], ["O", 0.4362, 0.4015, 0.8408], ["O", 0.8512, 0.3438, 0.6881], ["O", 0.681, 0.8452, 0.9649], ["O", 0.1461, 0.3765, 0.8705], ["O", 0.6261, 0.8894, 0.7612], ["Ta", 0.7947, 0.9805, 0.6729], ["O", 0.4829, 0.8325, 0.9117], ["O", 0.1965, 0.1741, 0.9022], ["O", 0.0177, 0.8339, 0.9115], ["O", 0.9785, 0.4768, 0.6413], ["O", 0.1742, 0.8299, 0.9639], ["O", 0.6558, 0.3145, 0.965], ["O", 0.9443, 0.6397, 0.692], ["Ta", 0.4965, 0.5967, 0.8395], ["O", 0.8432, 0.1661, 0.6418], ["O", 0.3579, 0.8216, 0.7887], ["O", 0.1353, 0.0554, 0.754], ["O", 0.5003, 0.0115, 0.6399], ["O", 0.4878, 0.4902, 0.963], ["O", 0.1789, 0.317, 0.9634], ["Ta", 0.2421, 0.6435, 0.768], ["O", 0.8954, 0.0046, 0.7957], ["O", 0.6755, 0.7946, 0.8296], ["Ta", 0.5164, 0.9418, 0.7302], ["Ta", 0.7822, 0.3924, 0.8801], ["O", 0.6704, 0.4579, 0.8625], ["O", 0.342, 0.4805, 0.9154], ["O", 0.5832, 0.4062, 0.7947], ["O", 0.9616, 0.158, 0.69], ["O", 0.5532, 0.9656, 0.8341], ["O", 0.3232, 0.6676, 0.643], ["O", 0.8514, 0.6802, 0.9635], ["O", 0.6322, 0.1267, 0.7477], ["O", 0.6746, 0.2242, 0.9066], ["O", 0.3809, 0.7276, 0.7321], ["Ta", 0.8564, 0.0134, 0.9418], ["O", 0.2564, 0.8406, 0.8509], ["O", 0.0964, 0.0774, 0.8456], ["O", 0.5306, 0.6131, 0.793], ["Ta", 0.4256, 0.4326, 0.7697], ["O", 0.9672, 0.9924, 0.6414], ["Ta", 0.7156, 0.8193, 0.7867], ["Tb", 0.6433, 0.9065, 0.8728], ["O", 0.8155, 0.1407, 0.9643], ["O", 0.8521, 0.1023, 0.86], ["O", 0.4762, 0.1472, 0.6965], ["O", 0.8128, 0.7424, 0.7691], ["O", 0.958, 0.1575, 0.9136], ["O", 0.6951, 0.2534, 0.8463], ["Ta", 0.9918, 0.6808, 0.9355], ["O", 0.8408, 0.6437, 0.6405], ["O", 0.2677, 0.2636, 0.7941], ["O", 0.4967, 0.5054, 0.7328], ["O", 0.6717, 0.8549, 0.6418], ["O", 0.157, 0.4912, 0.6917], ["Ta", 0.8104, 0.4739, 0.6686], ["O", 0.3562, 0.6954, 0.9635], ["O", 0.2726, 0.481, 0.7664], ["O", 0.1959, 0.984, 0.6931], ["Ta", 0.6495, 0.2949, 0.7666], ["O", 0.174, 0.706, 0.9152], ["Tb", 0.0032, 0.8392, 0.6675], ["O", 0.4835, 0.3183, 0.9173], ["Ta", 0.471, 0.4496, 0.6882], ["O", 0.3673, 0.0115, 0.9162], ["O", 0.324, 0.5954, 0.8362], ["O", 0.1149, 0.5796, 0.802], ["Ta", 0.3083, 0.3179, 0.9333], ["O", 0.855, 0.5281, 0.9112], ["Ta", 0.0064, 0.3257, 0.6699], ["Tb", 0.1998, 0.9697, 0.8811], ["O", 0.9959, 0.999, 0.9646], ["O", 0.6503, 0.4647, 0.6894], ["Ta", 0.0472, 0.1818, 0.8747], ["O", 0.0257, 0.2971, 0.8181], ["O", 0.3165, 0.2759, 0.701], ["O", 0.3376, 0.1538, 0.6408], ["O", 0.4377, 0.2583, 0.7523], ["Ta", 0.34, 0.8304, 0.9356], ["Ta", 0.3765, 0.9497, 0.8207], ["Ta", 0.2925, 0.1041, 0.728], ["O", 0.1454, 0.3356, 0.6413], ["Ta", 0.5417, 0.2943, 0.8329], ["O", 0.0043, 0.533, 0.9629], ["Ta", 0.3268, 0.6689, 0.6848], ["Tb", 0.7818, 0.1474, 0.815], ["O", 0.4908, 0.0084, 0.9636], ["O", 0.5528, 0.6649, 0.8776], ["O", 0.1883, 0.8532, 0.6411], ["O", 0.1974, 0.9668, 0.8042], ["O", 0.371, 0.8638, 0.6894], ["O", 0.8352, 0.8582, 0.6932]]}, "definitions": "The barrier for holes is the channel's valence edge less the insulator's, and that for electrons is the insulator's conduction edge less the channel's. By our own rule, the glass's valence edge passes over one filled level for every 20 anions, which in oxides usually puts it 0.2 to 0.7 eV under the highest, and with nitrogen can put it further. Its conduction edge passes over up to as many empty levels that are spread over fewer than ten atoms.", "run_times": ["r²SCAN and HSE06 on the channel's crystal in our DFT code (8 atoms): 8 s on 16 vCPUs (Intel Xeon).", "melt, quench and vibrations of the glass with PET-MAD, 6 runs (99 atoms): 1,181 to 1,871 s each on 4 vCPUs (AMD EPYC, Intel Xeon).", "r²SCAN relaxation of the glass in our DFT code, 6 runs (99 atoms): 230 to 489 s each on 16 vCPUs (AMD EPYC, Intel Xeon).", "levels of the glass in our DFT code, once with HSE06 and twice with dielectric-dependent PBE0, 6 runs (99 atoms): 215 to 563 s each on 16 vCPUs (AMD EPYC, Intel Xeon).", "melt and quench of the insulator on the channel with PET-MAD, 10 runs (279 atoms): 994 to 2,806 s each on 16 vCPUs (AMD EPYC).", "r²SCAN relaxation of the stack in our DFT code, 10 runs (375 atoms): 221 to 491 s each on 16 vCPUs (AMD EPYC, Intel Xeon)."]}